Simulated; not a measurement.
{"formula": "TiZn5", "space_group": "Cmmm", "property": "electric field gradients and quadrupole couplings", "method": {"name": "r²SCAN", "program": "dft", "known_error": "In our tests on 74 crystals, none a known magnet or with a U, 83 quadrupole couplings lay typically 10% from the measured ones, but small ones can be far off, and in four salts with nearly degenerate d orbitals Fe's Mössbauer splittings were mostly 1.6 to 3 times too large."}, "notes": ["The gradients are for atoms at rest. Vzz is the tensor's principal value of largest size. A coupling is the size of eQVzz/h, for the isotope's tabulated quadrupole moment Q (Stone, IAEA, INDC(NDS)-0833, 2021). A site's number counts its element's sites in the structure's order.", "The gradients are those of the magnetic state, whose order, uneven filling of the orbitals or slight distortion can give a site a gradient or an asymmetry that the structure's symmetry forbids. Where it makes a site's atoms differ, the largest is given. An NQR line leaves out the hyperfine field of that order, which would split it."], "caution": "Some of these results are doubtful; see the notes after them.", "structure": {"cell": {"a": 3.903, "b": 11.154, "c": 3.98}, "sites": [["Ti", "2a", 0, 0, 0], ["Zn", "2c", 0.5, 0, 0.5], ["Zn", "4i", 0, 0.325, 0], ["Zn", "4j", 0, 0.1627, 0.5]], "relaxed_in": "r²SCAN", "starting_structure": "a calculated one from the Alexandria database"}, "values": {"sites": {"Ti": {"Vzz_1e21_V_per_m2": -0.97, "asymmetry": 0.21, "isotope": "49Ti", "quadrupole_coupling_size_MHz": 5.78, "highest_NQR_line_MHz": 1.23}, "Zn1": {"Vzz_1e21_V_per_m2": 4.95, "asymmetry": 0.25, "Vzz_axis": "along b", "isotope": "67Zn", "quadrupole_coupling_size_MHz": 14.6, "highest_NQR_line_MHz": 4.33}, "Zn2": {"Vzz_1e21_V_per_m2": 2.53, "asymmetry": 0.06, "Vzz_axis": "along c", "isotope": "67Zn", "quadrupole_coupling_size_MHz": 7.47, "highest_NQR_line_MHz": 2.24}, "Zn3": {"Vzz_1e21_V_per_m2": -2.0, "asymmetry": 0.87, "Vzz_axis": "along c", "isotope": "67Zn", "quadrupole_coupling_size_MHz": 5.89, "highest_NQR_line_MHz": 1.59}}}, "ground_state": {"method": "r²SCAN", "program": "dft", "energy_above_hull_meV_per_atom": 16, "magnetic_order": "antiferromagnetic"}, "notes_on_the_results": {"notes": ["At Ti, a coarser mesh of k-points may change the gradient by up to a quarter, or by 0.04 × 10²¹ V/m² where it is small.", "Where the asymmetry is near 1, Vzz's sign and axis say little.", "The remaining notes are on the crystal's structure and ground state.", "Only some starts reach its moments, and DFT often gives such a metal moments that the real one lacks, so this one's may not be real."]}, "run_times": {"this_property": ["r²SCAN single point with electric field gradients, 2 runs (12 atoms, spin-polarised): 21 s (540 k-points) and 44 s (1,080 k-points) on 16 vCPUs (AMD EPYC)."]}}